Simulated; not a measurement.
{"formula": "InAl3P4", "space_group": "P-43m", "property": "Seebeck coefficient against doping and temperature", "of": {"carriers": "holes"}, "method": {"name": "Boltzmann equation at a constant relaxation time, on r²SCAN's bands with spin–orbit coupling", "program": "The DFT code and BoltzTraP2 26.3.1"}, "notes": ["BoltzTraP2 interpolated the bands from 167 k-points that symmetry leaves distinct, and misses further points near the edges by about 1 meV.", "Each mass is that of one parabolic band with as many holes and the same conductivity or Seebeck coefficient.", "While one sign of carrier conducts, the coefficient depends on how the relaxation time changes with energy, and not on its length. The second set of values has scattering in proportion to the density of states, which in doped crystals missed measurements by more, nearly always falling short, and sometimes had the wrong sign.", "Doping only moves the Fermi level in the static crystal's bands, which is crude at 10²¹ per cm³. Phonon drag and polarons are left out, and whether the crystal can be so doped or so heated isn't calculated.", "The remaining notes are on the crystal's structure and ground state.", "The gap in r²SCAN is typically 20 to 30% too narrow, by our tests."], "caution": "Some of these results are doubtful; see the notes after them.", "values": {"net_doping_per_cm3": [1e+18, 1e+19, 1e+20, 1e+21], "seebeck_coefficient_microvolt_per_K": {"300 K": [597, 400, 214, 69], "600 K": [693, 495, 300, 123], "900 K": [745, 547, 350, 164]}, "seebeck_coefficient_with_scattering_by_density_of_states_microvolt_per_K": {"300 K": [519, 325, 157, 49], "600 K": [635, 438, 248, 90], "900 K": [692, 494, 299, 122]}, "conductivity_over_relaxation_time_1e18_per_ohm_m_s": {"300 K": [0.037, 0.37, 3.7, 40], "600 K": [0.038, 0.38, 3.8, 39], "900 K": [0.039, 0.39, 3.9, 39]}, "fermi_level_below_the_valence_band_top_eV": {"300 K": [-0.1, -0.04, 0.03, 0.17], "600 K": [-0.27, -0.15, -0.03, 0.15], "900 K": [-0.46, -0.28, -0.1, 0.13]}, "conductivity_mass_in_electron_masses": {"300 K": [0.77, 0.77, 0.76, 0.71], "600 K": [0.74, 0.74, 0.73, 0.72], "900 K": [0.73, 0.73, 0.73, 0.73]}, "seebeck_mass_in_electron_masses": {"300 K": [2.2, 2.2, 2.3, 2.4], "600 K": [2.3, 2.4, 2.4, 2.3], "900 K": [2.3, 2.3, 2.3, 2.3]}, "highest_power_factor_over_relaxation_time_1e10_W_per_m_K2_s": {"300 K": 21, "600 K": 60, "900 K": 100}, "doping_at_that_power_factor_per_cm3": {"300 K": 4e+20, "600 K": 9e+20, "900 K": 1e+21}, "seebeck_coefficient_at_that_power_factor_microvolt_per_K": {"300 K": 116, "600 K": 134, "900 K": 164}, "gap_of_these_bands_eV": 2.02}, "structure": {"cell": {"a": 5.58}, "sites": [["In", "1a", 0, 0, 0], ["Al", "3c", 0, 0.5, 0.5], ["P", "4e", 0.261, 0.261, 0.261]], "relaxed_in": "r²SCAN", "starting_structure": "an ordered model of a disordered alloy, made by putting other elements into a structure from the Materials Project or the Crystallography Open Database and relaxing it with the learned potential PET-OMat"}, "ground_state": {"method": "r²SCAN", "program": "dft", "energy_above_hull_meV_per_atom": 12, "magnetic_order": "none"}, "notes_on_the_results": {"notes": ["The bands have a gap of 2.02 eV, against a gap of 2.05 eV without spin–orbit coupling.", "Within 0.3 eV of their top, the valence bands have maxima at Γ (one valley, shared by 2 bands) and at Γ (one valley, 0.09 eV lower).", "The highest power factor is sought among the dopings of 10¹⁷ to 10²¹ per cm³ that give the coefficient the carriers' own sign, and leave the Fermi level within 0.5 eV of the gap. At 900 K it is still rising at one of those limits."], "on_the_method": {"known_error": "In our only tests with gaps over 1 eV in r²SCAN, on three oxides and TiCoSb, whose gaps reach 2.2 eV, it fell short of all 14 measured coefficients, typically by a third."}}, "run_times": {"this_property": ["r²SCAN+SOC single point with band energies (8 atoms, 54 k-points, bands at 19 k-points): 15 s on 4 vCPUs (AMD EPYC).", "r²SCAN+SOC single point with band energies, 2 runs (8 atoms, 54 k-points): 11 s (bands at 77 k-points) and 17 s (bands at 99 k-points) on 16 vCPUs (AMD EPYC).", "BoltzTraP2, band interpolation and Boltzmann transport (8 atoms, 30 bands, 167 irreducible k-points): 7 s on 4 vCPUs (Intel Xeon).", "BoltzTraP2, band interpolation and search for valleys (8 atoms, 30 bands, 167 irreducible k-points): 3 s on 4 vCPUs (Intel Xeon).", "Together these used 9.1 vCPU-minutes."]}}